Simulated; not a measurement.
{"film": "amorphous ZnSnO₃", "guest": "Rb", "charge": "+1", "method": "Plane-wave PAW DFT in our DFT code, at Γ, in fixed periodic cells with one added atom of the guest. Many starts were proposed by a learned potential, and r²SCAN found every structure here, with a cutoff of 330 eV, coarse grids and a held total spin. Energies are single points at those structures, with a free spin and the program's search for lower electronic states, in r²SCAN, r²SCAN+rVV10 and PBEsol at 570 eV, and in HSE06 and DD-PBE0 at 510 eV. (The cutoffs are smooth, and the program's warnings quote their upper ends, 10% higher.) Another method may prefer another site, spin or path than r²SCAN's. DD-PBE0 is PBE0 with 1/ε∞ of exact exchange, here 0.24. A full shell with a wide gap was tested for a magnetic state only in r²SCAN. There is no spin–orbit coupling, and no thermal or zero-point term. A cell's highest filled and lowest empty Kohn–Sham levels are given where they lie at the guest, shifted for its images, which can put them outside the gap.", "cells": "The film is modelled by 6 periodic cells, with no surface, which were chosen from 8 for a low energy and a wide gap. First the learned potential PET-MAD-S 1.6 quenched them from the melt at a median rate of about 60 K/ps, with springs to keep hot anions from pairing. r²SCAN, in an earlier build of our DFT code, then aged each by keeping whichever of over 100 local disturbances lowered it, and r²SCAN+rVV10 relaxed it to zero stress. This record uses 2 of them.", "check_against_measurements": "This film and charge haven't been checked. In the method's main check, which it missed, singly charged ions' barriers in SiO₂ and As₂Se₃ were about a quarter too low. Six looser comparisons were from 56% too low to 31% too high, and four disputed or doubtful measurements were missed by factors of 2 to 9.", "known_errors": "Cells' barriers scatter by a median 21% of their mean. A missed chain leaves a barrier too high, and a missed site too low. Searched twice as hard from another seed, 11 barriers under 2.8 eV moved by a mean of 7% (37% at worst). Higher ones are usually too high: 11 moved by a mean of 12% (39% at worst), mostly downwards. The RPA, at r²SCAN's structures, differed from 113 full shells' barriers by a mean of 4%, and VASP's r²SCAN from 14 barriers by 1%. In cells four times as large, 9 barriers at charge +1 moved by a mean of 1.4%, and 3 other saddles weren't found again. Real films have rarer and deeper traps, and other defects, than a few small cells do.", "film_alone": {"atoms_in_a_cell": {"O": 63, "Sn": 21, "Zn": 21}, "density_g_per_cm3": 6.42, "r²SCAN_permittivity_at_Γ_as_a_median_of_three_cells": {"static": 15.03, "optical": 4.12}, "gap_at_Γ_eV": {"r²SCAN": 1.27, "r²SCAN+rVV10": 1.23, "PBEsol": 0.72, "HSE06": 2.41, "DD-PBE0": 3.04}}, "definitions": "A cell's barrier is the highest top on the lowest chain of hops found that takes the guest from its lowest site to a site at least 10 Å away, and counts from the lowest site. The search, in r²SCAN, pulled the guest from the low sites in many directions, ran elastic bands between some of them, converged the saddles that mattered, and relaxed to both sides of each. The other methods were run only at the first site and r²SCAN's one or two highest tops, so they can miss their own highest. It's that atom's own barrier, with no field and no other defect. The charge is the whole cell's, and the barrier has no correction for its images. The film's strain energy is that of its atoms as they stand, with the guest taken away, over the untouched film. Its lasting change compares the last site with the first, each emptied and relaxed. Two of the film's atoms count as bonded up to 0.33 Å over their covalent radii's sum, unless both are Si, Ge, B or P and they share two or more N, O or C neighbours. A bond is listed as broken or made only if their distance also changes by over 0.5 Å, and a metal's contacts with metals, Si or Ge aren't listed.", "this_charge's_mean_energy_over_the_stablest_at_mid-gap_eV": {"r²SCAN": 0.0, "HSE06": 0.0}, "mean_barrier_eV": {"r²SCAN": 3.56, "r²SCAN+rVV10": 3.55, "PBEsol": 3.22, "HSE06": 3.55, "DD-PBE0": 3.55}, "methods_spread_percent_of_r²SCAN's": 10, "methods_agree_on_the_cells'_order": true, "rates": {"about": "log₁₀ of the rate a second of such a move, from each method's mean barrier, with an assumed prefactor of 10¹³ a second, no field, and the film and the charge unchanged. An error of 0.2 eV is 1.5 powers of ten at 400 °C.", "100 °C": {"r²SCAN": -35.1, "r²SCAN+rVV10": -34.9, "PBEsol": -30.5, "HSE06": -34.9, "DD-PBE0": -34.9, "r²SCAN's_slowest_and_fastest_cells": [-35.6, -34.5]}, "400 °C": {"r²SCAN": -13.7, "r²SCAN+rVV10": -13.6, "PBEsol": -11.1, "HSE06": -13.6, "DD-PBE0": -13.6, "r²SCAN's_slowest_and_fastest_cells": [-14.0, -13.3]}}, "by_cell": {"cell 1": {"search": "6 paths that a learned potential proposed, 354 pulls and 21 bands met 208 sites and 53 converged saddles, in 22,735 force calls, of which the last 4,388 gained little or nothing.", "barrier_eV": {"r²SCAN": 3.6, "r²SCAN+rVV10": 3.56, "PBEsol": 3.23, "HSE06": 3.7, "DD-PBE0": 3.69}, "r²SCAN": {"lowest_site": {"film's_bonds_changed": {"broken": {"Zn–O": 7, "Sn–O": 1}, "made": {"Zn–O": 5, "Sn–O": 2}}, "neighbours_Å": "O 2.60, O 2.65, O 2.68, O 2.75, O 2.83, O 2.85, O 2.88, O 2.95, Zn 3.03, O 3.25, O 3.28", "guest's_Bader_charge_e": 0.83, "cell's_moment_μB": 0, "film's_strain_energy_eV": 1.65, "atoms_within_3.6_Å_of_the_guest_xyz": "O -1.41 1.87 -1.12; O -1.59 -1.22 1.73; O 1.17 2.40 0.14; O 1.29 -1.26 2.08; O -2.66 -0.60 -0.74; O 2.84 0.02 -0.25; O 0.82 0.66 -2.68; O 1.60 -1.94 -1.55; Zn 2.46 -1.66 0.63; Zn -2.16 0.58 2.19; Zn 0.20 2.49 -1.98; Zn -2.28 0.61 -2.20; O -0.50 0.69 3.13; O -0.78 -3.16 -0.40; Sn 2.52 -0.27 -2.23; Sn -2.50 -2.38 0.33; Sn -0.31 -1.36 3.29"}, "highest_top": {"distance_from_the_lowest_site_Å": 3.5, "film's_bonds_changed_since_then": {"broken": {"Zn–O": 7, "Sn–O": 2}, "made": {"Sn–O": 2, "Zn–O": 8}}, "neighbours_Å": "O 2.47, Zn 2.51, O 2.57, O 2.66, O 2.74, Zn 2.74, O 2.74, O 2.80, Zn 2.88, O 3.02", "guest's_Bader_charge_e": 0.79, "cell's_moment_μB": 0, "film's_strain_energy_eV": 3.4, "atoms_within_3.6_Å_of_the_guest_xyz": "O -2.44 -0.34 0.13; Zn 2.39 -0.47 0.60; O 2.11 1.38 -0.49; O 1.67 -2.01 -0.49; O -0.24 -2.07 1.78; Zn -1.58 -2.20 0.42; O -0.75 1.64 2.07; O -0.58 1.47 -2.31; Zn -2.32 1.10 -1.30; O 1.01 -0.72 -2.75; Sn 0.85 2.58 -1.52; O 1.57 -0.04 2.70; O -1.46 -2.41 -1.51; Zn 0.53 -2.51 -1.99; Sn -2.66 0.76 1.87"}, "hops": [{"top_eV": 3.11, "neighbours_at_the_top_Å": "O 2.52, O 2.52, O 2.52, O 2.68, O 2.77, Zn 2.79, Zn 2.85, Zn 2.92, O 3.42", "next_site_eV": 1.13, "neighbours_there_Å": "O 2.59, O 2.67, O 2.70, O 2.71, O 2.74, O 2.86, O 3.13, O 3.22, O 3.26", "guest_moves_Å": 2.9, "film's_largest_move_Å": 3.3, "lesser_sites_passed": 6}, {"top_eV": 2.43, "top_is": "a site with next to no barrier beside it", "neighbours_at_the_top_Å": "O 2.43, O 2.59, O 2.61, Zn 2.61, O 2.63, O 2.69, O 2.70, O 2.94, O 3.00, O 3.18", "next_site_eV": 1.86, "neighbours_there_Å": "O 2.53, O 2.58, O 2.60, O 2.61, O 2.64, O 2.69, Zn 2.87, O 3.17, O 3.35, O 3.41", "guest_moves_Å": 0.3, "film's_largest_move_Å": 3.3, "lesser_sites_passed": 2}, {"top_eV": 3.6, "neighbours_at_the_top_Å": "O 2.47, Zn 2.51, O 2.57, O 2.66, O 2.74, Zn 2.74, O 2.74, O 2.80, Zn 2.88, O 3.02", "next_site_eV": 1.28, "neighbours_there_Å": "O 2.51, O 2.72, Zn 2.74, O 2.75, O 2.76, O 2.78, O 2.79, O 2.87, O 2.99", "guest_moves_Å": 3.2, "film's_largest_move_Å": 3.0, "lesser_sites_passed": 4}, {"top_eV": 2.97, "neighbours_at_the_top_Å": "O 2.42, O 2.56, O 2.69, O 2.71, Zn 2.73, O 2.88, O 2.96, O 3.11, O 3.39", "next_site_eV": 2.0, "neighbours_there_Å": "O 2.53, O 2.56, O 2.59, O 2.63, O 2.73, O 2.83, Zn 2.90, O 3.07, O 3.16, O 3.41", "guest_moves_Å": 3.2, "film's_largest_move_Å": 2.4, "lesser_sites_passed": 2}, {"top_eV": 3.36, "neighbours_at_the_top_Å": "O 2.40, O 2.49, O 2.65, O 2.72, O 2.85, Sn 2.91, O 2.95, O 3.06", "next_site_eV": 1.86, "neighbours_there_Å": "O 2.51, O 2.55, O 2.63, O 2.74, O 2.75, Zn 2.80, Zn 2.91, Zn 2.94, O 2.94, O 3.10, O 3.34", "guest_moves_Å": 3.0, "film's_largest_move_Å": 1.9, "lesser_sites_passed": 4}, {"top_eV": 3.46, "neighbours_at_the_top_Å": "O 2.37, O 2.52, O 2.55, O 2.58, O 2.66, O 2.73, Sn 2.73, Zn 2.77, O 2.94, O 2.96, O 2.98, Zn 3.08", "next_site_eV": 2.99, "neighbours_there_Å": "O 2.38, O 2.49, O 2.50, O 2.55, O 2.59, O 2.71, Zn 2.76, Sn 2.76, Zn 2.83, O 2.92, O 2.96, Zn 2.98", "guest_moves_Å": 4.5, "film's_largest_move_Å": 1.6, "lesser_sites_passed": 5}], "film's_bonds_changed_at_the_end": {"broken": {"Zn–O": 7, "Sn–O": 2}, "made": {"Zn–O": 7, "Sn–O": 1}}, "lasting_change_in_the_film_eV": -0.02}}, "cell 2": {"search": "6 paths that a learned potential proposed, 183 pulls and 7 bands met 103 sites and 32 converged saddles, in 9,437 force calls, of which the last 4,745 gained little or nothing.", "barrier_eV": {"r²SCAN": 3.52, "r²SCAN+rVV10": 3.55, "PBEsol": 3.2, "HSE06": 3.39, "DD-PBE0": 3.41}, "r²SCAN": {"lowest_site": {"film's_bonds_changed": {"broken": {"Zn–O": 1}, "made": {"Zn–O": 1}}, "neighbours_Å": "O 2.57, O 2.60, O 2.81, O 2.81, O 2.82, O 2.89, O 2.91, O 3.03, Zn 3.14", "guest's_Bader_charge_e": 0.82, "cell's_moment_μB": 0, "film's_strain_energy_eV": 1.4, "atoms_within_3.6_Å_of_the_guest_xyz": "O -2.10 -1.39 0.50; O 2.14 1.22 -0.83; O -1.19 2.32 -1.05; O 1.99 0.40 1.96; O 0.29 -2.67 0.85; O 0.29 2.25 1.80; O -0.08 0.84 -2.79; Zn 0.69 2.39 -1.73; O -0.80 -0.44 2.89; Zn 0.79 -2.80 -1.17; Zn -3.17 0.20 0.38; Sn -1.30 -2.15 2.12; Sn 2.30 2.20 1.07; Zn -2.45 -2.09 -1.26; Sn 0.60 0.90 3.35; O -3.08 -0.21 -1.78; O 2.17 -1.89 -2.14"}, "highest_top": {"distance_from_the_lowest_site_Å": 8.8, "film's_bonds_changed_since_then": {"broken": {"Zn–O": 9, "Sn–O": 2}, "made": {"Sn–O": 1, "Zn–O": 7}}, "neighbours_Å": "O 2.35, O 2.60, O 2.62, O 2.66, O 2.77, O 2.86, Zn 2.86, O 3.11", "guest's_Bader_charge_e": 0.81, "cell's_moment_μB": 0, "highest_filled_level": {"over_the_film's_valence_edge_eV": 0.11, "share_on_the_guest": 0.03}, "film's_strain_energy_eV": 4.58, "atoms_within_3.6_Å_of_the_guest_xyz": "O -1.83 -0.83 -1.20; O 0.45 -0.97 2.37; O 1.43 1.99 0.94; O 1.55 -0.81 -2.00; O -0.66 2.13 -1.64; O -1.57 1.83 1.54; Zn 0.85 1.00 -2.54; Sn 1.75 0.63 2.39; Zn -1.18 -1.90 2.08; O 2.95 -0.20 0.96; Zn -0.11 3.03 1.25; Zn -3.31 -0.39 -0.13; Zn 3.20 -0.49 -1.11; Zn 1.52 -2.73 -1.54"}, "hops": [{"top_eV": 3.16, "neighbours_at_the_top_Å": "O 2.45, O 2.55, O 2.58, O 2.62, O 2.63, Zn 2.76, O 3.03, O 3.21", "next_site_eV": 0.72, "neighbours_there_Å": "O 2.52, O 2.59, O 2.63, O 2.80, O 3.04, O 3.12, O 3.16, O 3.23", "guest_moves_Å": 4.5, "film's_largest_move_Å": 3.2, "lesser_sites_passed": 2}, {"top_eV": 2.28, "neighbours_at_the_top_Å": "O 2.48, Zn 2.58, O 2.61, Zn 2.70, O 2.71, O 2.75, O 2.86, Zn 3.01, O 3.02, O 3.34", "next_site_eV": 1.3, "neighbours_there_Å": "O 2.55, O 2.59, O 2.60, O 2.60, O 2.63, Zn 2.68, Zn 2.82, O 2.98, O 3.37", "guest_moves_Å": 0.8, "film's_largest_move_Å": 2.8, "lesser_sites_passed": 1}, {"top_eV": 1.93, "neighbours_at_the_top_Å": "O 2.54, O 2.62, O 2.63, O 2.68, O 2.73, Zn 2.81, Zn 2.83, O 2.93", "next_site_eV": 1.39, "neighbours_there_Å": "O 2.54, O 2.64, O 2.71, O 2.73, O 2.75, Zn 2.88, O 2.96, O 3.14", "guest_moves_Å": 1.9, "film's_largest_move_Å": 2.1, "lesser_sites_passed": 6}, {"top_eV": 2.83, "neighbours_at_the_top_Å": "O 2.44, O 2.47, O 2.57, O 2.60, O 2.92, Zn 2.93, O 3.32", "next_site_eV": 1.57, "neighbours_there_Å": "O 2.47, O 2.50, O 2.64, O 2.71, O 2.77, O 2.91, O 3.08, O 3.18, O 3.29", "guest_moves_Å": 3.5, "film's_largest_move_Å": 2.4, "lesser_sites_passed": 3}, {"top_eV": 3.52, "neighbours_at_the_top_Å": "O 2.35, O 2.60, O 2.62, O 2.66, O 2.77, O 2.86, Zn 2.86, O 3.11", "next_site_eV": 1.56, "neighbours_there_Å": "O 2.51, O 2.52, O 2.53, O 2.58, Zn 2.83, O 2.86, Zn 2.88, O 2.96, O 2.98", "guest_moves_Å": 3.0, "film's_largest_move_Å": 3.0, "lesser_sites_passed": 6}, {"top_eV": 2.99, "top_is": "the highest point of a pull or a band, as no saddle converged", "neighbours_at_the_top_Å": "Zn 2.41, O 2.46, O 2.47, O 2.53, O 2.57, Zn 2.85, O 2.86", "next_site_eV": 1.68, "neighbours_there_Å": "O 2.46, O 2.57, O 2.63, O 2.73, Zn 2.81, O 2.88, O 2.96, Zn 2.98, O 3.21, O 3.23", "guest_moves_Å": 2.3, "film's_largest_move_Å": 1.5}], "film's_bonds_changed_at_the_end": {"broken": {"Zn–O": 4, "Sn–O": 4}, "made": {"Zn–O": 5, "Sn–O": 1}}, "lasting_change_in_the_film_eV": -0.2}}}, "doubts": ["Some of these results are doubtful; see the notes after them."], "notes_on_the_results": {"doubts": ["In cell 2 the guest leaves the film damaged, so a lower way probably exists, which may be a collective one."]}, "run_times": ["further relaxations at one charge, in r²SCAN at the searches' cutoff, in our DFT code, 2 runs (106 atoms): 73 s each on one H100.", "a stretch of the search for hops, in r²SCAN at the searches' cutoff, in our DFT code, 5 runs (106 atoms): 304 to 1,282 s each on one H100.", "searches for saddles and their ends with a learned potential, and not DFT, 4 runs (106 atoms): 581 to 786 s each on one shared H100.", "saddles from proposed paths, in r²SCAN at the searches' cutoff, in our DFT code, 2 runs (106 atoms): 133 to 156 s each on one H100.", "bands that could complete a lower chain, in r²SCAN at the searches' cutoff, in our DFT code (106 atoms): 46 s on one H100.", "single points in r²SCAN, with the search for lower states, in our DFT code, 8 runs (105 to 106 atoms): 98 to 466 s each on 8 vCPUs (AMD EPYC 9755).", "single points in r²SCAN, then r²SCAN+rVV10, then PBEsol, with the search for lower states, in our DFT code, 5 runs (106 atoms): 154 to 264 s each on 8 vCPUs (AMD EPYC 9755).", "single points in HSE06, then DD-PBE0, with the search for lower states, in our DFT code, 5 runs (106 atoms): 29 to 53 s each on one H100.", "relaxations of the film with the guest taken out, in r²SCAN at the searches' cutoff, in our DFT code, 2 runs (105 atoms): 519 to 665 s each on 4 vCPUs (AMD EPYC 9755)."]}